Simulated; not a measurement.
{"formula": "GaGeTe", "space_group": "R-3m", "property": "lattice thermal conductivity", "of": {"temperature_K": 300}, "method": {"name": "the phonons' Boltzmann equation with three-phonon, four-phonon and isotope scattering, and wave-like tunnelling between branches, on forces from r²SCAN+rVV10", "program": "Our DFT code, phono3py 4.13 and FourPhonon 1.3, with our own scripts for the force constants", "known_error": "In our test of r²SCAN+rVV10 near 300 K on 14 crystals of layers or chains, and none of molecules, it was typically a factor of 1.4 from the measured value, and mostly too high."}, "notes": ["The crystal is taken as perfectly ordered, and any mixing of its elements on one kind of site, as in a solid solution, would usually lower the conductivity, and greatly if their masses differ widely.", "The conductivity is a mean over directions, for the perfect lattice as it is at 0 K, whether or not that survives to this temperature.", "The force constants were fitted to the forces in 124 randomly displaced supercells, with Born charges found by perturbation theory in our DFT code with r²SCAN.", "Across weak bonds the value is the least sure: in three layered crystals, other random supercells moved it by 11 to 24%, and the ratio of the best direction to the worst by up to 37%.", "The strongest bonds set the cubic forces' share, which says little of a loosely held atom.", "The carriers' medians are weighted by the heat that each mode carries, and that of the free path needn't be the product of the other two. These medians follow whichever modes still carry the heat, so more scattering can raise them.", "The carriers' speed along a direction is only its part that way, and the figures that name no direction are of the mean.", "Branches are counted from the lowest at each wavevector.", "The phonons' mesh has 2,025 wavevectors, and a listed mode's share of the heat is that of all its equivalent wavevectors together. The modes nearest Γ also stand for the longer waves that the mesh misses, so their shares, and those of the lowest frequencies, depend on the mesh.", "The grains' walls are taken to scatter every phonon.", "Wavevectors q are in the reciprocal axes of the conventional cell.", "The values leave out spin–orbit coupling.", "The remaining notes are on the crystal's structure and ground state.", "Without spin–orbit coupling, a narrow gap in r²SCAN+rVV10 of a compound of Sb, Te, Hg or Tl can be too wide as well as too narrow."], "structure": {"cell": {"a": 4.05, "c": 35.078}, "sites": [["Ga", "6c", 0, 0, 0.2472], ["Ge", "6c", 0, 0, 0.178], ["Te", "6c", 0, 0, 0.3835]], "relaxed_in": "r²SCAN+rVV10", "starting_structure": "a calculated one from the Materials Project"}, "values": {"conductivity_W_per_m_K": 14, "conductivity_by_axis_W_per_m_K": {"a": 20, "b": 20, "c": 2.0}, "isotopically_pure_conductivity_W_per_m_K": 15, "conductivity_in_100_nm_grains_W_per_m_K": 6.5, "lattice_thermal_diffusivity_mm2_per_s": 9.7, "isochoric_heat_capacity_MJ_per_m3_K": 1.42, "heat_carriers": {"median_free_path_nm": 110, "median_speed_km_per_s": 1.9, "median_lifetime_ps": 55, "percent_of_heat_capacity_that_carries_half_the_heat": 2.3}, "heat_carriers_along_the_best_direction": {"median_speed_km_per_s": 1.5, "median_lifetime_ps": 53, "percent_of_heat_capacity_that_carries_half_the_heat": 1.7}, "heat_carriers_along_the_worst_direction": {"median_speed_km_per_s": 1.0, "median_lifetime_ps": 120, "percent_of_heat_capacity_that_carries_half_the_heat": 0.11}, "frequency_below_which_heat_is_carried_cm-1": {"50%": 48, "90%": 95}, "percent_of_heat_by_frequency_cm-1": {"0 to 20": 11, "20 to 40": 28, "40 to 60": 28, "60 to 80": 16, "80 to 100": 8, "100 to 120": 3, "over 120": 5}, "percent_of_heat_by_branch": {"1": 17, "2": 25, "3": 24, "4": 9, "5": 6, "6": 4, "7 to 18": 15}, "modes_that_carry_the_most_heat": [{"branch": 3, "at": "q = (1/15, 0, 0)", "equivalent_wavevectors": 6, "frequency_cm-1": 26, "speed_km_per_s": 3.9, "lifetime_ps": 240, "percent_of_heat": 4.8}, {"branch": 3, "at": "q = (1/15, 0, 1/3)", "equivalent_wavevectors": 6, "frequency_cm-1": 26, "speed_km_per_s": 3.8, "lifetime_ps": 220, "percent_of_heat": 3.3}, {"branch": 3, "at": "q = (0, 1/15, 1/3)", "equivalent_wavevectors": 6, "frequency_cm-1": 27, "speed_km_per_s": 3.9, "lifetime_ps": 160, "percent_of_heat": 2.5}, {"branch": 2, "at": "q = (1/15, 0, 0)", "equivalent_wavevectors": 6, "frequency_cm-1": 15, "speed_km_per_s": 2.3, "lifetime_ps": 330, "percent_of_heat": 2.3}, {"branch": 2, "at": "q = (0, 1/15, 1/3)", "equivalent_wavevectors": 6, "frequency_cm-1": 16, "speed_km_per_s": 2.2, "lifetime_ps": 320, "percent_of_heat": 1.6}, {"branch": 1, "at": "q = (1/15, 0, 0)", "equivalent_wavevectors": 6, "frequency_cm-1": 11, "speed_km_per_s": 1.9, "lifetime_ps": 260, "percent_of_heat": 1.2}, {"branch": 2, "at": "q = (1/15, 1/15, 1/3)", "equivalent_wavevectors": 12, "frequency_cm-1": 29, "speed_km_per_s": 2.6, "lifetime_ps": 120, "percent_of_heat": 1.2}, {"branch": 3, "at": "q = (1/15, 0, 2/3)", "equivalent_wavevectors": 6, "frequency_cm-1": 28, "speed_km_per_s": 3.6, "lifetime_ps": 120, "percent_of_heat": 1.2}], "heat_capacity_weighted_anharmonic_linewidth_percent_of_frequency": 0.54, "cubic_forces_at_classical_thermal_displacements_percent_of_harmonic": 16, "four_phonon_percent_of_heat_carrying_phonons_scattering": 9, "tunnelling_percent_of_conductivity": 0}, "ground_state": {"method": "r²SCAN+rVV10", "program": "our DFT code", "energy_above_hull_meV_per_atom": 0, "magnetic_order": "none"}, "repeats": [{"of": "the phonons' Boltzmann equation", "report": ["Lattice thermal conductivity at 300 K: 13.8 W/(m K), as a mean over directions. phono3py solved the phonons' Boltzmann equation with three-phonon and isotope scattering, and FourPhonon's rates of four-phonon scattering. The force constants were fitted to the forces of VASP's r²SCAN+rVV10 in 124 randomly displaced supercells, with Born charges found by perturbation theory in our DFT code with r²SCAN. VASP repeated the displaced supercells, on our DFT code's structure, and its restoring forces differ by 1.1%. The whole fit was made again, to its forces alone.", "It is 19.7 in the plane of a and b, and 2.11 along c. Across weak bonds the value is the least sure: in three layered crystals, other random supercells moved it by 11 to 24%, and the ratio of the best direction to the worst by up to 37%.", "The heat capacity is 1.42 MJ/(m³ K). In displacements as large as classical thermal motion's, the cubic forces are 16% of the harmonic ones. The strongest bonds set that figure, which says little of a loosely held atom. Over all the modes, most of which carry little heat, the phonons' widths are on average 0.5% of their frequencies. Four-phonon collisions make 8% of the scattering of those that carry the heat.", "Half of the heat is carried by phonons below 48 cm⁻¹, and nine tenths below 95, in a spectrum that reaches 297 and whose widest gap runs from 151 to 175. Half is carried by free paths of over 110 nm, in modes that hold 2.3% of the heat capacity. Half is carried by phonons that are faster than 1.9 km/s, and half by those that live longer than 55 ps. These medians follow whichever modes still carry the heat, so more scattering can raise them. Those figures are of the mean over directions. In the worst one, half of the heat is carried by modes that hold 0.11% of the heat capacity, and the carriers' velocities have a median component that way of 1.0 km/s, and their lifetimes a median of 130 ps. In the best, those are 1.7%, 1.5 km/s and 55 ps.", "It would be 11% higher without four-phonon scattering, 6% higher with one isotope of each element, and 9% lower by relaxation times, which treat every collision as resisting the flow. Tunnelling between modes gives under 0.5% of it. Our own correction for the longest sound waves, which phono3py's mesh samples poorly, gives 9% of it. In grains of 100 nm, whose walls scatter every phonon, it is 6.45 W/(m K), or 47% as much.", "Any Born charges are our DFT code's, and the same programs solved the Boltzmann equation for both."], "run_times": {"this_calculation": ["phono3py and FourPhonon, phonon Boltzmann transport with three-phonon scattering and randomly sampled four-phonon processes, after a fit of force constants to given forces (6 atoms, 2,025 three-phonon q-points): 4.2 min on 16 vCPUs (AMD EPYC)."]}}], "notes_on_the_results": {"notes": ["The conductivity would be 11% higher without four-phonon scattering, and 9% lower in the relaxation-time approximation.", "Our own correction for the longest sound waves, which phono3py's mesh samples poorly, gives 9% of the conductivity.", "A separate calculation of its harmonic spectrum, by frozen waves, found no imaginary mode at its own wavevectors."]}, "run_times": {"this_property": ["Our DFT code, r²SCAN+rVV10 single point, 96 runs: from 6 s (30 atoms, 8 k-points) to 20 s (30 atoms, 24 k-points) on 16 vCPUs (AMD EPYC), summing to 14 min.", "Our DFT code, r²SCAN+rVV10 single point, 32 runs: from 14 s (24 atoms, 2×2×2 k-mesh) to 22 s (18 atoms, 18 k-points) on 4 vCPUs (AMD EPYC), summing to 9.0 min.", "Our DFT code, r²SCAN DFPT permittivity and Born charges with their ground state (6 atoms, 338 k-points, further k-points of its own for the field's response): 62 s on 16 vCPUs (AMD EPYC).", "phono3py and FourPhonon, phonon Boltzmann transport with three-phonon scattering and randomly sampled four-phonon processes, after a fit of force constants to given forces (6 atoms, 2,025 three-phonon q-points): 3.7 min on 16 vCPUs (Intel Xeon)."]}}